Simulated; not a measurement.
{"formula": "Si2ON2", "space_group": "Cmc2_1", "property": "relaxed structure and ground state", "method": {"name": "revPBE+D3", "program": "dft", "in_general": "The crystal is relaxed with density functional theory in a plane-wave PAW code, using revPBE+D3, with spin. That is revPBE, a GGA functional, with the D3(BJ) correction for dispersion forces. DFT starts from a learned potential's guess (PET-MAD or PET-OMat) where that lies near the starting structure, and from the starting structure too where the guess goes far. A few collinear magnetic orders are tried wherever a moment survives, and the relaxation keeps the starting symmetry unless such an order lowers it. All this is at 0 K, for perfectly ordered crystals, without zero-point energy, spin–orbit coupling or a Hubbard U."}, "values": {"volume_Å3_per_atom": 11.73, "density_g_per_cm3": 2.84, "formation_energy_eV_per_atom": -1.598, "band_gap_eV": 5.34, "least_direct_gap_eV": 5.34, "magnetic_order": "none"}, "structure": {"cell": {"a": 8.885, "b": 5.454, "c": 4.843}, "sites": [["Si", "8b", 0.1744, 0.1553, 0], ["O", "4a", 0, 0.2343, 0.0637], ["N", "8b", 0.2105, 0.1267, 0.6511]], "relaxed_in": "revPBE+D3", "starting_structure": "a measured one from the Crystallography Open Database", "before_relaxation": {"space_group": "Cmc2_1", "cell": {"a": 8.872, "b": 5.492, "c": 4.849}, "sites": [["Si", "8b", 0.1768, 0.1511, 0], ["O", "4a", 0, 0.2127, 0.0515], ["N", "8b", 0.219, 0.1229, 0.6548]]}}, "measured": ["Measured at an unlisted temperature: a = 8.872 Å, b = 5.492 Å and c = 4.849 Å (Sjöberg et al., Acta Crystallographica C, 1991; COD 2000185). The relaxed volume is 0.7% smaller. In the measured cell, the relaxed fractional coordinates put every atom within 0.14 Å of its measured place."], "notes_on_the_results": {"notes": ["Relaxed Si₂ON₂: space group Cmc2_1, 10 atoms in the primitive cell, 11.73 Å³ per atom, 2.84 g/cm³", "Neighbours: Si has 1 O at 1.64 Å and 3 N at 1.73 Å [SiON₃ tetrahedron]. O has 2 Si at 1.64 Å (142° apart). N has 3 Si at 1.73 Å. The shortest Si–Si distance is 2.96 Å.", "Formation energy: −1.598 eV per atom, from Si (space group Fd-3m), O₂ molecules and N₂ molecules.", "Magnetism: no moments survive from a start with parallel spins.", "Band gap (revPBE+D3): 5.34 eV, direct, at Γ."]}, "run_times": {"this_calculation": ["revPBE+D3 single point, 2 runs (10 atoms): 6 s (72 k-points, spin-polarised) and 8 s (300 k-points) on 4 vCPUs (AMD EPYC).", "revPBE+D3 relaxation (10 atoms, 72 k-points, 7 steps): 8 s on 4 vCPUs (AMD EPYC).", "revPBE+D3 single point with band energies, 2 runs (10 atoms, 96 k-points): 5 s (bands at 4 k-points) and 11 s (bands at 100 k-points) on 4 vCPUs (AMD EPYC).", "s-dftd3, D3 dispersion energies at several volumes (10 atoms): 1 s on 4 vCPUs (AMD EPYC).", "Together these used 2.6 vCPU-minutes."]}}